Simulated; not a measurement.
{"formula": "Mg3Pt4In4", "space_group": "Immm", "property": "electric field gradients and quadrupole couplings", "method": {"name": "r²SCAN", "program": "dft", "known_error": "These runs use's own PAW data, which differ from the ground state's."}, "notes": ["The gradients are for atoms at rest. Vzz is the tensor's principal value of largest size. A coupling is the size of eQVzz/h, for the isotope's tabulated quadrupole moment Q (Stone, IAEA, INDC(NDS)-0833, 2021). A site's number counts its element's sites in the structure's order.", "Spin–orbit coupling is left out, which can move the gradients at and beside Pt and In. In our tests it moved some heavy elements' by next to nothing, and Bi's in Bi₂Se₃ by over half."], "caution": "Some of these results are doubtful; see the notes after them.", "structure": {"cell": {"a": 3.136, "b": 8.116, "c": 16.307}, "sites": [["Mg", "2a", 0, 0, 0], ["Mg", "4j", 0.5, 0, 0.4079], ["Pt", "4h", 0, 0.2183, 0.5], ["Pt", "4i", 0, 0, 0.2614], ["In", "8l", 0, 0.3041, 0.3393]], "relaxed_in": "r²SCAN", "starting_structure": "a calculated one from the Alexandria database"}, "values": {"sites": {"Mg1": {"Vzz_1e21_V_per_m2": 3.47, "asymmetry": 0.43, "isotope": "25Mg", "quadrupole_coupling_size_MHz": 16.7, "highest_NQR_line_MHz": 4.84}, "Mg2": {"Vzz_1e21_V_per_m2": 1.0, "asymmetry": 0.61, "isotope": "25Mg", "quadrupole_coupling_size_MHz": 4.83, "highest_NQR_line_MHz": 1.36}, "Pt1": {"Vzz_1e21_V_per_m2": 5.89, "asymmetry": 0.48, "Vzz_axis": "along b"}, "Pt2": {"Vzz_1e21_V_per_m2": 4.66, "asymmetry": 0.5, "Vzz_axis": "along b"}, "In": {"Vzz_1e21_V_per_m2": -13.4, "asymmetry": 0.4, "isotope": "115In", "quadrupole_coupling_size_MHz": 249, "highest_NQR_line_MHz": 41.0}}}, "ground_state": {"method": "r²SCAN", "program": "dft", "energy_above_hull_meV_per_atom": 96, "magnetic_order": "none"}, "notes_on_the_results": {"notes": ["At Pt1, a coarser mesh of k-points changes the gradient by 10%.", "At Pt2, a coarser mesh of k-points changes the gradient by 13%.", "By Löwdin's projections in the DFT code, Pt1's d orbitals hold 9.34 electrons, and dxy + dx²−y² − (dxz + dyz)/2 − dz² is −0.07, with z along the axis of Vzz; Pt2's d orbitals hold 9.19 electrons, and dxy + dx²−y² − (dxz + dyz)/2 − dz² is +0.07, with z along the axis of Vzz. These counts move charge from anions to cations, so they compare only between sites with like neighbours, and to about 0.03 electron. A positive imbalance makes Vzz more positive, but uneven p orbitals, which aren't counted, often outweigh it.", "The gradient at Pt1 and Pt2 is what is left of large parts that cancel.", "At Mg1, Mg2 and In, a coarser mesh of k-points may change the gradient by up to a quarter, or by 0.04 × 10²¹ V/m² where it is small.", "We haven't compared a gradient at Pt1 and Pt2 with measurement, so the known error doesn't cover it."]}, "run_times": {"this_property": ["r²SCAN single point with electric field gradients (11 atoms, 900 k-points): 83 s on 4 vCPUs (Intel Xeon).", "r²SCAN single point with electric field gradients on a coarser k-mesh as a check (11 atoms, 480 k-points): 28 s on 4 vCPUs (Intel Xeon).", "r²SCAN single point (11 atoms, 480 k-points): 19 s on 16 vCPUs (Intel Xeon).", "Together these used 12 vCPU-minutes."]}}